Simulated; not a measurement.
{"material": "amorphous SiO₂/largely crystalline HfO₂ with an oxide layer of 75% Sr and 25% Te", "family": "dipole layers between amorphous silica and largely crystalline hafnia", "design": {"dopant": "Te", "codopant": "Sr", "share": 75}, "added_cations_1e14_per_cm2": {"Sr": 5.44, "Te": 1.81}, "method": "Learned potentials made this structure. NEP89 quenched the two films, and PET-MAD relaxed them, and then, with every mass set to 25 u, melted the middle of the stack at 5000 K, held it at 3200 K for 4.5 ps, cooled it to 1400 K in 9 ps and then to 100 K, and relaxed it. r²SCAN at 500 eV (PAW, Γ point, dipole correction) then relaxed it for up to 12 steps, towards 0.12 eV/Å. Atoms tagged 0 stayed where the potentials put them, and those tagged 2 moved as one body. The undoped stacks' and crystalline oxides' values were calculated beforehand in the DFT code, with the same PAW files. A threshold shift is the vacuum step of a blank, which is the same stack with a layer of HfO₂, less this stack's.", "check_against_measurements": "This method missed its check: for six elements, differences between mean shifts were 0.32 V off, where 0.25 was allowed and predicting no change gives 0.44. That supports a large change's direction, and not its size. The other quantities are unchecked. Measured with Sr alone, in other stacks: the most negative of five caps of unknown dose (Kirsch et al., Applied Physics Letters, 2008), whose shifts were 0.25 to 0.6 V in size (Sivasubramani et al., VLSI Symposium 2007). No measured shift was compared for Te.", "limits": "There is no silicon channel, gate metal or fixed charge, and the layer was put at the interface by hand. The potentials have no explicit long-range electrostatics. PET-MAD's energies favour large dipoles more than r²SCAN's do, so it probably exaggerates differences between layers. The slab's free faces can set its gap. The melt's height is fixed by an assumed volume for each oxide, which the added thickness mostly repeats.", "note": "This is one small glass. Its step scatters from glass to glass by 0.6 to 1.2 V, depending on the layer, so only the mean of many is a prediction. A state's shares are as the DFT code divides it among the atoms, and another division would give other shares.", "zero_of_the_shifts": "The blank only adds HfO₂ to HfO₂, which should shift nothing, yet its vacuum step lies 0.26 ± 0.05 V from that of the stack with no layer, for an unknown cause. So the zero of these shifts is unsure by about that much, and those from the blank were mostly more negative than the measured ones.", "threshold_shift_of_all_cells_V": {"mean": -1.175, "standard_error": 0.09, "cells": 128, "mean_from_the_stack_with_no_layer": -0.911}, "r2SCAN": {"vacuum_step_hafnia_less_silica_eV": -0.46, "slab_gap_eV": 3.72, "highest_filled_state_shares": {"O": 0.95, "Si": 0.0, "Hf": 0.05, "Te": 0.0, "Sr": 0.0}, "lowest_empty_state_shares": {"O": 0.47, "Si": 0.01, "Hf": 0.01, "Te": 0.45, "Sr": 0.06}, "threshold_shift_V": -1.2, "largest_force_left_eV_per_angstrom": 0.094, "dopants": {"Sr": {"effective_coordination_number": 5.49, "oxygen_bond_angstrom": 2.573, "share_of_its_oxygens_on_Si": 0.65, "share_of_its_oxygens_on_Hf": 0.26}, "Te": {"effective_coordination_number": 3.04, "oxygen_bond_angstrom": 1.898, "share_of_its_oxygens_on_Si": 0.17, "share_of_its_oxygens_on_Hf": 0.33}}, "Si_O_Si_bridges": 43, "oxygens_on_one_Si": 10, "O_O_bonds": 0}, "structure_from_the_learned_potentials": {"cell_angstrom": [10.5, 10.5, 29.0], "elements": "O O O O O O Si O O O O Si O Si O O O O O O Si Si O O O Si O O Si Si O O Si O O O Si Si O O O Si O Si O Si O O O O O Si Si Si O O Si Si O Si O Si O Si O O O Si O O O Si O Hf Hf O O Hf O Hf Hf O O Hf O O Hf O O O O O Hf Hf Hf O O O O O O Hf O Hf O O O Hf O Hf O Hf Hf Hf O O Hf O O O O O O Hf O O O O O O O O Hf O O O Hf Hf O O Hf Hf O O O O O Te O O Sr O Te Sr O Sr O O O Sr Sr Sr", "tags": "011100101001001010101011100101000010110010110100011001110010010011011101122211221122222221111111222122221222111221111121211112221121122121222111111111111111111111", "positions_angstrom": [[5.513, 0.102, 5.434], [9.732, 0.763, 9.833], [10.144, 7.576, 12.978], [6.365, 6.985, 9.997], [1.048, 9.253, 6.197], [4.401, 6.578, 8.322], [4.334, 3.298, 9.52], [0.268, 1.223, 5.392], [5.603, 0.458, 12.483], [9.171, 1.807, 7.379], [7.974, 6.078, 5.264], [2.735, 8.506, 14.933], [6.774, 4.021, 6.243], [9.333, 6.546, 8.006], [6.893, 2.376, 10.88], [2.059, 8.61, 8.511], [0.086, 10.15, 12.152], [5.366, 3.629, 8.324], [9.078, 6.526, 9.636], [2.837, 3.448, 8.884], [5.152, 7.644, 9.205], [8.251, 4.642, 6.043], [4.94, 4.272, 10.734], [7.884, 7.268, 11.916], [2.839, 6.812, 14.835], [6.03, 10.327, 8.448], [4.247, 4.987, 6.28], [6.303, 0.004, 9.988], [10.263, 1.562, 8.531], [2.535, 8.781, 10.091], [8.074, 7.434, 7.451], [4.642, 2.486, 6.025], [9.298, 1.867, 5.758], [9.106, 3.44, 5.321], [3.007, 1.588, 12.82], [2.879, 0.58, 5.933], [6.648, 0.834, 11.361], [0.706, 8.687, 12.498], [4.71, 0.629, 7.907], [7.489, 8.835, 5.338], [2.835, 10.237, 10.691], [4.408, 0.924, 6.317], [1.492, 8.118, 11.165], [3.004, 1.253, 11.24], [7.22, 0.104, 7.394], [6.368, 3.785, 11.499], [5.75, 8.758, 8.21], [9.016, 5.047, 7.432], [2.831, 7.26, 6.376], [1.665, 1.971, 10.681], [9.806, 2.103, 12.299], [1.318, 0.357, 6.313], [1.547, 7.996, 7.103], [1.522, 3.378, 9.869], [6.124, 3.661, 13.044], [1.511, 4.588, 10.897], [7.268, 7.373, 6.018], [4.265, 6.544, 6.7], [7.764, 8.437, 14.135], [5.257, 3.793, 6.712], [1.049, 0.831, 7.85], [8.585, 7.23, 13.43], [5.643, 7.14, 6.058], [7.098, 10.354, 5.782], [4.244, 1.908, 10.378], [4.042, 8.11, 10.306], [0.276, 7.023, 7.386], [9.564, 0.762, 11.468], [7.552, 4.841, 10.98], [0.183, 3.093, 8.995], [8.124, 0.929, 5.12], [7.732, 6.407, 10.577], [0.569, 10.164, 18.234], [0.51, 1.842, 23.449], [0.51, 7.097, 23.447], [5.763, 2.995, 23.871], [9.282, 10.067, 20.197], [7.357, 0.889, 19.811], [9.264, 8.247, 23.872], [9.261, 9.682, 22.343], [0.568, 0.925, 19.775], [9.323, 4.952, 20.047], [2.255, 8.245, 23.873], [7.51, 7.098, 23.452], [7.51, 0.593, 21.863], [4.01, 0.593, 21.86], [2.26, 4.431, 22.35], [5.761, 8.246, 23.88], [9.261, 5.804, 23.821], [5.686, 1.832, 19.639], [0.952, 3.965, 13.85], [2.174, 9.902, 20.193], [2.099, 8.772, 18.42], [9.314, 9.012, 18.395], [7.533, 9.708, 15.757], [0.24, 7.651, 18.803], [7.514, 3.319, 22.056], [4.01, 5.844, 21.865], [0.513, 5.836, 21.868], [7.474, 10.203, 18.126], [0.512, 3.31, 22.058], [4.01, 7.095, 23.452], [5.757, 0.555, 23.817], [2.259, 9.68, 22.342], [3.654, 1.479, 17.727], [0.51, 8.56, 22.049], [2.263, 5.802, 23.822], [5.762, 4.435, 22.346], [9.656, 3.568, 16.121], [4.048, 0.676, 19.599], [2.587, 7.01, 19.354], [5.76, 9.683, 22.348], [9.264, 4.433, 22.349], [5.971, 8.653, 18.485], [9.283, 9.203, 16.43], [0.595, 4.875, 18.057], [2.497, 2.986, 18.139], [5.855, 9.816, 20.236], [2.258, 2.992, 23.878], [6.105, 8.601, 16.519], [4.011, 3.318, 22.061], [7.69, 4.615, 17.953], [4.26, 4.294, 15.09], [0.773, 5.947, 19.721], [0.534, 2.341, 18.345], [9.259, 0.552, 23.816], [4.011, 8.566, 22.063], [0.51, 0.586, 21.864], [5.508, 6.78, 18.978], [2.42, 1.902, 19.939], [7.509, 5.845, 21.868], [5.785, 4.633, 20.278], [4.031, 5.545, 19.655], [9.261, 2.994, 23.875], [5.758, 5.804, 23.82], [2.229, 4.592, 20.248], [7.511, 1.849, 23.445], [7.324, 5.74, 19.552], [7.51, 8.567, 22.061], [2.259, 0.55, 23.814], [4.009, 1.845, 23.446], [9.449, 3.654, 18.322], [4.063, 9.393, 18.447], [7.04, 1.056, 15.321], [8.888, 2.146, 19.546], [3.72, 4.555, 18.025], [8.602, 5.736, 13.992], [0.773, 4.53, 15.663], [1.848, 3.033, 16.117], [1.634, 9.0, 13.79], [9.924, 4.505, 12.086], [7.88, 7.634, 18.986], [4.622, 6.099, 15.301], [0.871, 1.434, 14.1], [8.085, 0.177, 11.764], [4.697, 1.145, 14.683], [5.114, 6.36, 13.522], [4.096, 9.222, 14.502], [2.179, 8.773, 16.407], [5.584, 8.54, 12.63], [7.401, 3.683, 15.104], [3.338, 4.427, 12.759]]}, "structure_after_r2SCAN": {"cell_angstrom": [10.5, 10.5, 29.0], "elements": "O O O O O O Si O O O O Si O Si O O O O O O Si Si O O O Si O O Si Si O O Si O O O Si Si O O O Si O Si O Si O O O O O Si Si Si O O Si Si O Si O Si O Si O O O Si O O O Si O Hf Hf O O Hf O Hf Hf O O Hf O O Hf O O O O O Hf Hf Hf O O O O O O Hf O Hf O O O Hf O Hf O Hf Hf Hf O O Hf O O O O O O Hf O O O O O O O O Hf O O O Hf Hf O O Hf Hf O O O O O Te O O Sr O Te Sr O Sr O O O Sr Sr Sr", "tags": "011100101001001010101011100101000010110010110100011001110010010011011101122211221122222221111111222122221222111221111121211112221121122121222111111111111111111111", "positions_angstrom": [[5.513, 0.102, 5.434], [9.75, 0.75, 9.826], [10.306, 7.576, 13.006], [6.392, 7.056, 10.032], [1.048, 9.253, 6.197], [4.401, 6.578, 8.322], [4.334, 3.309, 9.519], [0.268, 1.223, 5.392], [5.645, 0.595, 12.419], [9.171, 1.807, 7.379], [7.974, 6.078, 5.264], [2.974, 8.505, 14.691], [6.774, 4.021, 6.243], [9.333, 6.546, 8.006], [6.934, 2.425, 10.712], [2.059, 8.61, 8.511], [0.101, 10.159, 12.151], [5.366, 3.629, 8.324], [9.115, 6.542, 9.616], [2.837, 3.448, 8.884], [5.159, 7.646, 9.207], [8.251, 4.642, 6.043], [4.963, 4.28, 10.724], [8.067, 7.287, 11.866], [3.103, 6.817, 14.522], [6.03, 10.327, 8.448], [4.247, 4.987, 6.28], [6.332, -0.005, 9.983], [10.263, 1.562, 8.531], [2.557, 8.808, 10.075], [8.074, 7.434, 7.451], [4.642, 2.486, 6.025], [9.298, 1.867, 5.758], [9.106, 3.44, 5.321], [3.054, 1.623, 12.814], [2.879, 0.58, 5.933], [6.694, 0.924, 11.296], [0.791, 8.724, 12.466], [4.71, 0.629, 7.907], [7.489, 8.835, 5.338], [2.852, 10.263, 10.675], [4.408, 0.924, 6.317], [1.497, 8.137, 11.106], [3.036, 1.273, 11.242], [7.22, 0.104, 7.394], [6.428, 3.803, 11.427], [5.75, 8.758, 8.21], [9.016, 5.047, 7.432], [2.831, 7.26, 6.376], [1.69, 1.989, 10.688], [9.855, 2.138, 12.264], [1.318, 0.357, 6.313], [1.547, 7.996, 7.103], [1.529, 3.385, 9.868], [6.305, 3.621, 12.97], [1.521, 4.624, 10.85], [7.268, 7.373, 6.018], [4.265, 6.544, 6.7], [7.963, 8.56, 14.002], [5.257, 3.793, 6.712], [1.049, 0.831, 7.85], [8.731, 7.282, 13.397], [5.643, 7.14, 6.058], [7.098, 10.354, 5.782], [4.262, 1.914, 10.352], [4.056, 8.137, 10.288], [0.276, 7.023, 7.386], [9.604, 0.783, 11.465], [7.575, 4.879, 10.896], [0.187, 3.085, 9.0], [8.124, 0.929, 5.12], [7.772, 6.443, 10.555], [1.008, 10.303, 17.935], [0.943, 2.011, 23.138], [0.944, 7.266, 23.137], [6.196, 3.164, 23.56], [9.707, 10.189, 19.87], [7.789, 1.018, 19.509], [9.697, 8.416, 23.561], [9.694, 9.851, 22.033], [0.979, 1.075, 19.463], [9.746, 5.098, 19.772], [2.688, 8.413, 23.563], [7.943, 7.267, 23.142], [7.943, 0.762, 21.552], [4.443, 0.762, 21.55], [2.694, 4.6, 22.04], [6.194, 8.415, 23.569], [9.694, 5.973, 23.51], [6.138, 1.98, 19.257], [1.065, 4.127, 13.663], [2.595, 10.082, 19.907], [2.524, 8.9, 18.188], [9.753, 9.157, 18.055], [7.856, 9.926, 15.563], [0.653, 7.783, 18.5], [7.947, 3.488, 21.745], [4.444, 6.013, 21.555], [0.947, 6.004, 21.557], [7.898, 10.346, 17.809], [0.945, 3.479, 21.748], [4.443, 7.264, 23.141], [6.191, 0.724, 23.507], [2.692, 9.849, 22.032], [4.04, 1.695, 17.368], [0.944, 8.728, 21.738], [2.696, 5.971, 23.511], [6.195, 4.604, 22.036], [9.946, 3.651, 15.916], [4.465, 0.875, 19.265], [3.0, 7.169, 19.141], [6.193, 9.852, 22.038], [9.697, 4.602, 22.039], [6.375, 8.804, 18.212], [9.69, 9.465, 16.094], [0.993, 5.008, 17.776], [2.88, 3.207, 17.833], [6.295, 9.986, 19.932], [2.692, 3.161, 23.568], [6.413, 8.806, 16.266], [4.444, 3.487, 21.751], [8.085, 4.726, 17.715], [4.748, 4.471, 14.969], [1.196, 6.105, 19.438], [0.938, 2.47, 18.004], [9.692, 0.721, 23.505], [4.444, 8.735, 21.752], [0.943, 0.754, 21.554], [5.926, 6.936, 18.683], [2.839, 2.076, 19.604], [7.942, 6.014, 21.557], [6.211, 4.797, 19.974], [4.463, 5.706, 19.365], [9.694, 3.163, 23.565], [6.192, 5.973, 23.51], [2.65, 4.733, 19.924], [7.944, 2.018, 23.134], [7.748, 5.91, 19.269], [7.943, 8.735, 21.751], [2.692, 0.719, 23.504], [4.443, 2.014, 23.136], [9.849, 3.774, 18.096], [4.467, 9.585, 18.168], [7.282, 1.237, 15.137], [9.36, 2.259, 19.327], [4.152, 4.737, 17.731], [8.686, 5.806, 13.994], [0.942, 4.765, 15.441], [2.204, 3.401, 15.819], [1.823, 9.06, 13.657], [9.926, 4.541, 12.014], [8.3, 7.779, 18.627], [4.958, 6.298, 15.046], [0.918, 1.608, 14.088], [8.105, 0.24, 11.746], [4.844, 1.187, 14.646], [5.413, 6.462, 13.259], [4.341, 9.204, 14.275], [2.532, 8.713, 16.207], [5.856, 8.679, 12.452], [7.482, 3.791, 15.125], [3.419, 4.507, 12.763]]}, "run_times": ["melt and quench of 2 cells with the learned potential PET-MAD, 64 runs (162 atoms): 2,706 to 5,179 s each on 4 vCPUs (AMD EPYC, Intel Xeon).", "r²SCAN relaxation, 128 runs (162 atoms): 121 to 1,333 s each on 16 vCPUs (AMD EPYC, Intel Xeon).", "HSE06 single point, 4 runs (162 atoms): 609 to 1,243 s each on 16 vCPUs (AMD EPYC, Intel Xeon)."]}